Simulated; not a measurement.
{"material": "amorphous AlBO₃ on InGaP₂", "family": "amorphous insulators on silicon, germanium and other cubic channels", "design": {"channel": "InGaP2", "host": "B", "guest": "Al", "share": 0.5, "nitrogen": 0}, "what": "one cell of amorphous AlBO₃", "formula": "Al26B26O78", "method": "Quenched from the melt with the learned potential PET-MAD, which also gave the vibrations, and relaxed with its cell in r²SCAN (our DFT code). The gap with vibrations is from one snapshot, so its difference from the gap at rest is noisy. A gap is at Γ. It passes over one filled level for every 20 anions, and up to as many empty ones that are spread over fewer than ten atoms. The optical permittivity is from r²SCAN in VASP.", "check_against_measurements": {"summary": "This method failed its check, against internal photoemission from one group on 12 channels and photoemission from seven groups on silicon. Between channels, a change in the insulator's conduction edge over the channel's valence edge was 0.68 eV off (root mean square), where 0.5 was allowed and predicting no change gives 0.70. A change of insulator was 0.69 eV off for electrons, against 0.64, and 0.87 for holes, against 0.92. Without silica, both were about twice as far off as predicting no change. Against internal photoemission, the conduction edges of insulators other than silica lay 0.5 eV too low on silicon, on average, and 0.5 eV too high on germanium. Barriers for holes were 0.7 eV too high on average, and Al₂O₃'s and HfO₂'s on silicon 0.9 to 2.3 eV too high. Nine of the alloy channels weren't compared, SiGe among them. The channel's gap, which the barrier for electrons subtracts, is unchecked, as are the density, the permittivity and the bonds.", "properties": {}}, "caveats": ["By our own rule, a cell is partly crystallised if its cations' strongest Bragg peak is over half a perfect crystal's. Glassy ones have 0.15 to 0.4 of it, and some lie between.", "The hybrid's gaps of these glasses can miss those of real films by about 2 eV either way. Silica's is 9.9 eV against a measured 8.9 (Afanas'ev and Stesmans, 2000)."], "quench_ps": 14.1, "partly_crystallised": false, "density_g_cm3": 2.282, "optical_permittivity_zz": 2.299, "gap_ev": {"r2scan": 5.107, "hse06": 6.227, "dielectric_dependent_pbe0": 8.835, "dielectric_dependent_pbe0_with_vibrations": 8.481}, "cations": {"Al": {"anions_around": 4.308, "median_bond_angstrom": 1.791}, "B": {"anions_around": 3.115, "median_bond_angstrom": 1.371}}, "largest_force_left_ev_angstrom": 0.02, "structure_from_learned_potential": {"lattice_angstrom": [[11.772, 0.0, 0.0], [0.0, 11.772, 0.0], [0.0, 0.0, 11.772]], "sites_fractional": [["O", 0.3949, 0.8107, 0.8047], ["Al", 0.6581, 0.7043, 0.9503], ["Al", 0.239, 0.2449, 0.613], ["O", 0.7223, 0.2941, 0.693], ["O", 0.7034, 0.8462, 0.6436], ["O", 0.7508, 0.9491, 0.4489], ["O", 0.8241, 0.3407, 0.4756], ["O", 0.2884, 0.7516, 0.3823], ["Al", 0.5829, 0.2801, 0.9953], ["O", 0.0002, 0.0278, 0.3475], ["Al", 0.9755, 0.7867, 0.6574], ["O", 0.7125, 0.3606, 0.0214], ["O", 0.8659, 0.696, 0.5925], ["B", 0.3093, 0.0393, 0.715], ["O", 0.5881, 0.9901, 0.5647], ["O", 0.0859, 0.3784, 0.4446], ["O", 0.2348, 0.1059, 0.3097], ["O", 0.4481, 0.4383, 0.2639], ["Al", 0.0558, 0.1523, 0.9906], ["O", 0.9553, 0.2384, 0.3043], ["O", 0.2281, 0.5966, 0.5424], ["O", 0.1454, 0.3556, 0.2495], ["B", 0.8312, 0.5856, 0.5925], ["O", 0.2312, 0.6318, 0.8187], ["O", 0.6809, 0.73, 0.4378], ["Al", 0.6844, 0.4451, 0.8968], ["O", 0.8971, 0.5637, 0.031], ["O", 0.8002, 0.1766, 0.942], ["Al", 0.4868, 0.6862, 0.1561], ["B", 0.7217, 0.001, 0.1305], ["Al", 0.9137, 0.1022, 0.2447], ["B", 0.9662, 0.4991, 0.0952], ["O", 0.6354, 0.5773, 0.8897], ["O", 0.4132, 0.9444, 0.0026], ["B", 0.4605, 0.448, 0.137], ["O", 0.0492, 0.5482, 0.1636], ["Al", 0.2194, 0.8027, 0.5137], ["B", 0.0519, 0.1591, 0.6233], ["O", 0.5479, 0.142, 0.9964], ["Al", 0.0426, 0.2804, 0.1746], ["O", 0.6274, 0.8263, 0.8605], ["O", 0.6116, 0.9736, 0.1545], ["B", 0.1572, 0.5512, 0.7884], ["Al", 0.7963, 0.2312, 0.5845], ["B", 0.7642, 0.4402, 0.4557], ["O", 0.3265, 0.1472, 0.6798], ["O", 0.9252, 0.8925, 0.5663], ["B", 0.6196, 0.267, 0.7428], ["O", 0.424, 0.5293, 0.4358], ["Al", 0.4763, 0.1039, 0.6052], ["O", 0.0004, 0.271, 0.914], ["O", 0.143, 0.1542, 0.525], ["O", 0.4044, 0.9776, 0.6855], ["B", 0.3654, 0.8285, 0.3191], ["O", 0.9433, 0.3838, 0.6988], ["Al", 0.8555, 0.3102, 0.971], ["B", 0.8701, 0.7492, 0.2745], ["Al", 0.3125, 0.4776, 0.5253], ["B", 0.8904, 0.677, 0.0003], ["B", 0.3548, 0.4894, 0.3299], ["O", 0.1297, 0.6954, 0.2791], ["B", 0.4021, 0.8478, 0.6858], ["O", 0.139, 0.9178, 0.4583], ["O", 0.0425, 0.0595, 0.6891], ["O", 0.5485, 0.1908, 0.6986], ["O", 0.7924, 0.7317, 0.9989], ["O", 0.8285, 0.4213, 0.8574], ["O", 0.0724, 0.047, 0.8912], ["O", 0.7692, 0.0199, 0.8202], ["Al", 0.7903, 0.815, 0.5088], ["B", 0.1066, 0.0367, 0.7838], ["O", 0.7131, 0.1381, 0.5106], ["O", 0.7606, 0.7218, 0.2497], ["O", 0.1117, 0.247, 0.6934], ["O", 0.3817, 0.927, 0.3706], ["Al", 0.3855, 0.0742, 0.3448], ["O", 0.6633, 0.4402, 0.4038], ["O", 0.2343, 0.9895, 0.0877], ["O", 0.5949, 0.3297, 0.8437], ["O", 0.4864, 0.3559, 0.0798], ["O", 0.5804, 0.6443, 0.281], ["O", 0.2445, 0.8343, 0.9594], ["O", 0.4514, 0.5551, 0.1021], ["O", 0.4236, 0.136, 0.4702], ["O", 0.4021, 0.7883, 0.2203], ["B", 0.5944, 0.8796, 0.6122], ["O", 0.9002, 0.7963, 0.3759], ["B", 0.6916, 0.0275, 0.5024], ["O", 0.9883, 0.7269, 0.9527], ["Al", 0.258, 0.1157, 0.158], ["Al", 0.7483, 0.8797, 0.7889], ["O", 0.7598, 0.9937, 0.0191], ["O", 0.1638, 0.2081, 0.0869], ["Al", 0.1374, 0.0606, 0.4082], ["O", 0.309, 0.3693, 0.6154], ["O", 0.8857, 0.8074, 0.791], ["O", 0.2954, 0.5774, 0.2731], ["O", 0.538, 0.7485, 0.032], ["O", 0.7928, 0.03, 0.2173], ["B", 0.0452, 0.653, 0.2101], ["Al", 0.5006, 0.0442, 0.0901], ["Al", 0.0512, 0.3423, 0.7927], ["O", 0.9521, 0.3825, 0.0954], ["B", 0.2373, 0.6676, 0.3087], ["O", 0.2187, 0.9934, 0.7673], ["Al", 0.9857, 0.9052, 0.4331], ["Al", 0.2392, 0.7796, 0.8197], ["Al", 0.4873, 0.8396, 0.92], ["O", 0.9697, 0.1518, 0.1146], ["O", 0.0914, 0.7314, 0.5649], ["O", 0.2933, 0.8112, 0.6406], ["B", 0.1345, 0.6266, 0.6011], ["Al", 0.9655, 0.2934, 0.4426], ["O", 0.8058, 0.5316, 0.6917], ["O", 0.1394, 0.4504, 0.8378], ["B", 0.1615, 0.3824, 0.3567], ["O", 0.0856, 0.5759, 0.6907], ["B", 0.8581, 0.4414, 0.745], ["O", 0.4079, 0.1041, 0.1954], ["B", 0.6759, 0.7058, 0.3286], ["O", 0.077, 0.8035, 0.7831], ["Al", 0.5496, 0.5144, 0.3558], ["B", 0.9841, 0.784, 0.8543], ["O", 0.951, 0.72, 0.196], ["O", 0.948, 0.1959, 0.5632], ["B", 0.2908, 0.9208, 0.0163], ["B", 0.7753, 0.0659, 0.9275], ["O", 0.5035, 0.8141, 0.6295], ["O", 0.8166, 0.5389, 0.4871], ["O", 0.2734, 0.4157, 0.3884]]}, "structure_after_r2scan": {"lattice_angstrom": [[11.569, -0.039, -0.271], [-0.039, 12.38, -0.067], [-0.271, -0.067, 11.337]], "sites_fractional": [["O", 0.4048, 0.8115, 0.8096], ["Al", 0.6601, 0.6989, 0.9579], ["Al", 0.2514, 0.2434, 0.6172], ["O", 0.7139, 0.3046, 0.6749], ["O", 0.7037, 0.8371, 0.6449], ["O", 0.7732, 0.9485, 0.4593], ["O", 0.8245, 0.341, 0.4662], ["O", 0.2826, 0.7598, 0.3902], ["Al", 0.571, 0.2889, 0.9895], ["O", 0.9821, 0.04, 0.35], ["Al", 0.9845, 0.7683, 0.6604], ["O", 0.7124, 0.3509, 0.0208], ["O", 0.8672, 0.6866, 0.5901], ["B", 0.3136, 0.0436, 0.7245], ["O", 0.6012, 0.9865, 0.5661], ["O", 0.0873, 0.3868, 0.4408], ["O", 0.2284, 0.0916, 0.3101], ["O", 0.4387, 0.4499, 0.2528], ["Al", 0.0442, 0.1518, 0.982], ["O", 0.9585, 0.2437, 0.3006], ["O", 0.2376, 0.586, 0.5539], ["O", 0.1521, 0.3489, 0.2434], ["B", 0.8337, 0.5806, 0.5891], ["O", 0.243, 0.6272, 0.825], ["O", 0.6758, 0.7344, 0.4367], ["Al", 0.6841, 0.4445, 0.9005], ["O", 0.8997, 0.5568, 0.0268], ["O", 0.7955, 0.1779, 0.9061], ["Al", 0.4695, 0.684, 0.1539], ["B", 0.7214, 0.0167, 0.1155], ["Al", 0.9025, 0.1189, 0.241], ["B", 0.9627, 0.4914, 0.0987], ["O", 0.6384, 0.572, 0.9051], ["O", 0.413, 0.9484, 0.9988], ["B", 0.4459, 0.4627, 0.1212], ["O", 0.0386, 0.5353, 0.1856], ["Al", 0.205, 0.8193, 0.5143], ["B", 0.0579, 0.1695, 0.6218], ["O", 0.5311, 0.159, 0.9987], ["Al", 0.0417, 0.2795, 0.1686], ["O", 0.6382, 0.8223, 0.8711], ["O", 0.6126, 0.974, 0.1167], ["B", 0.1623, 0.5527, 0.793], ["Al", 0.7967, 0.2369, 0.5768], ["B", 0.7663, 0.4368, 0.446], ["O", 0.3351, 0.1452, 0.6883], ["O", 0.9289, 0.8756, 0.5804], ["B", 0.6217, 0.2696, 0.7374], ["O", 0.4327, 0.526, 0.442], ["Al", 0.4843, 0.0953, 0.6144], ["O", 0.0011, 0.2708, 0.9066], ["O", 0.1467, 0.1615, 0.5223], ["O", 0.4079, 0.9802, 0.6971], ["B", 0.3621, 0.8288, 0.3244], ["O", 0.9455, 0.3887, 0.6951], ["Al", 0.8524, 0.3019, 0.963], ["B", 0.8641, 0.7464, 0.2736], ["Al", 0.3219, 0.474, 0.5328], ["B", 0.8981, 0.6676, 0.0066], ["B", 0.3531, 0.4998, 0.3291], ["O", 0.1183, 0.6771, 0.3091], ["B", 0.4014, 0.855, 0.6907], ["O", 0.1198, 0.927, 0.4636], ["O", 0.0438, 0.0722, 0.6817], ["O", 0.5638, 0.1787, 0.7088], ["O", 0.8011, 0.7238, 0.0049], ["O", 0.825, 0.4146, 0.8542], ["O", 0.0605, 0.0448, 0.8891], ["O", 0.7745, 0.0079, 0.8054], ["Al", 0.7917, 0.8058, 0.5155], ["B", 0.1049, 0.0424, 0.7824], ["O", 0.7254, 0.1294, 0.5105], ["O", 0.7518, 0.718, 0.2443], ["O", 0.1226, 0.252, 0.6976], ["O", 0.3781, 0.925, 0.3756], ["Al", 0.382, 0.0639, 0.3488], ["O", 0.6635, 0.4365, 0.3887], ["O", 0.2308, 0.9842, 0.0812], ["O", 0.5903, 0.3364, 0.8339], ["O", 0.4803, 0.3778, 0.0612], ["O", 0.5729, 0.6393, 0.2776], ["O", 0.2537, 0.8242, 0.9674], ["O", 0.4261, 0.5637, 0.0873], ["O", 0.4284, 0.1271, 0.4755], ["O", 0.3999, 0.7886, 0.2246], ["B", 0.5967, 0.8794, 0.6106], ["O", 0.8948, 0.8049, 0.3716], ["B", 0.7067, 0.0237, 0.5096], ["O", 0.9999, 0.7136, 0.9641], ["Al", 0.2513, 0.1044, 0.1563], ["Al", 0.7587, 0.8699, 0.7954], ["O", 0.7801, 0.0121, 0.0124], ["O", 0.1573, 0.1959, 0.0865], ["Al", 0.1274, 0.0603, 0.4109], ["O", 0.3253, 0.3603, 0.6109], ["O", 0.8925, 0.7955, 0.7991], ["O", 0.3011, 0.5933, 0.2804], ["O", 0.5386, 0.7451, 0.038], ["O", 0.7711, 0.0596, 0.2171], ["B", 0.0353, 0.6371, 0.2305], ["Al", 0.4947, 0.0536, 0.0827], ["Al", 0.0582, 0.3469, 0.7922], ["O", 0.9505, 0.3807, 0.09], ["B", 0.2339, 0.6688, 0.3262], ["O", 0.2194, 0.0053, 0.7755], ["Al", 0.9491, 0.9275, 0.4404], ["Al", 0.2502, 0.7681, 0.8244], ["Al", 0.4995, 0.8451, 0.9326], ["O", 0.9518, 0.1641, 0.1029], ["O", 0.0992, 0.7239, 0.5609], ["O", 0.2869, 0.822, 0.6468], ["B", 0.1431, 0.6248, 0.6015], ["Al", 0.9702, 0.3011, 0.4419], ["O", 0.8083, 0.5312, 0.6917], ["O", 0.1447, 0.4548, 0.8396], ["B", 0.1627, 0.3874, 0.352], ["O", 0.0855, 0.5825, 0.6928], ["B", 0.8584, 0.4412, 0.7426], ["O", 0.4054, 0.0976, 0.1978], ["B", 0.6686, 0.7034, 0.3246], ["O", 0.0867, 0.7907, 0.7919], ["Al", 0.5491, 0.5138, 0.3506], ["B", 0.9944, 0.7716, 0.8645], ["O", 0.9445, 0.7031, 0.2015], ["O", 0.9516, 0.2083, 0.5618], ["B", 0.2926, 0.9172, 0.0155], ["B", 0.7816, 0.0693, 0.9069], ["O", 0.4981, 0.8262, 0.6233], ["O", 0.8204, 0.5318, 0.4806], ["O", 0.2719, 0.4306, 0.3853]]}, "run_times": ["r²SCAN and HSE06 on the channel's crystal in our DFT code (8 atoms): 85 s on 16 vCPUs (Intel Xeon).", "melt, quench and vibrations of the glass with PET-MAD, 6 runs (130 atoms): 977 to 2,703 s each on 4 vCPUs (AMD EPYC, Intel Xeon).", "r²SCAN relaxation of the glass in our DFT code, 6 runs (130 atoms): 220 to 573 s each on 16 vCPUs (AMD EPYC, Intel Xeon).", "levels of the glass in our DFT code, once with HSE06 and twice with dielectric-dependent PBE0, 6 runs (130 atoms): 246 to 554 s each on 16 vCPUs (AMD EPYC, Intel Xeon).", "melt and quench of the insulator on the channel with PET-MAD, 10 runs (260 atoms): 550 to 1,714 s each on 16 vCPUs (AMD EPYC, Intel Xeon).", "r²SCAN relaxation of the stack in our DFT code, 10 runs (260 atoms): 220 to 495 s each on 16 vCPUs (AMD EPYC, Intel Xeon)."]}